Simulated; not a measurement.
{"formula": "Zr3Ru4Al", "space_group": "Pmmm", "property": "relaxed structure and formation energy", "method": {"name": "r²SCAN", "program": "dft", "known_error": "On alloys and other crystals with few anions or none in our tests, it missed measured formation enthalpies by 0.05 eV per atom and volumes by 1.5% on average. Its competing phases and elements may have used any of our builds. Put on one zero, their energies agreed within 0.13 meV per atom in nine of ten, but about one magnetic run in fifty ended in another state."}, "notes": ["A learned potential took the relaxation's first steps, and DFT finished it. No distortion of lower symmetry was looked for, except any that an order of spins or orbitals brings, so the crystal may be unstable against one.", "The hull is built from a list of measured and predicted phases of these elements, in the same method. Most of those were relaxed by a learned potential and then loosely by DFT, which in a few left the potential's cell as it was.", "In our tests the cohesive energies of 22 transition metals missed by 0.4 eV per atom on average, and a compound carries its elements' errors in proportion.", "The states at the Fermi level are averaged over about 0.1 eV.", "A label such as Zr1 counts that element's sites, in the structure's order.", "The formation energy is relative to ω-Zr (lower in r²SCAN than its usual form), hcp Ru and fcc Al."], "values": {"formation_energy_eV_per_atom": -0.735, "energy_above_hull_meV_per_atom": 16, "cohesive_energy_eV_per_atom": 6.47, "band_gap_eV": 0.0, "states_at_fermi_level_per_eV_per_atom": 0.28, "unenhanced_sommerfeld_coefficient_mJ_per_K2_per_mol_of_atoms": 0.65, "density_g_per_cm3": 8.95, "volume_Å3_per_atom": 16.35, "magnetic_order": "none", "dimensions_of_bonding": 3, "is_polar": false, "nearest_neighbours_Å": {"Zr–Ru": 2.68, "Ru–Al": 2.73}, "neighbours": {"Zr1": "8 Ru (4 at 2.76 and 4 at 2.82 Å) and 6 Zr (2 at 3.23 and 4 at 3.27 Å)", "Zr2": "8 Ru (2 at 2.68, 4 at 2.77 and 2 at 2.87 Å), 2 Al at 3.09 Å and 4 Zr (2 at 3.23 and 2 at 3.27 Å)", "Ru1": "8 Zr (4 at 2.76 and 4 at 2.87 Å) and 6 Ru (4 at 3.22 and 2 at 3.23 Å)", "Ru2": "4 Zr at 2.68 Å, 4 Al at 2.76 Å and 6 Ru (4 at 3.14 and 2 at 3.23 Å)", "Ru3": "2 Al at 2.73 Å, 6 Zr (4 at 2.77 and 2 at 2.82 Å) and 6 Ru (2 at 3.14, 2 at 3.22 and 2 at 3.23 Å)", "Al": "8 Ru (4 at 2.73 and 4 at 2.76 Å) and 4 Zr at 3.09 Å"}, "shortest_distances_of_other_pairs_Å": {"Al–Al": 3.23}, "lowest_mixture_of_other_formulas": [{"formula": "Zr5Ru6Al", "space_group": "Immm", "share_of_atoms": 0.75, "formation_energy_eV_per_atom": -0.742, "structure_is_from": "Alexandria"}, {"formula": "Ru2ZrAl", "space_group": "Fm-3m", "share_of_atoms": 0.25, "formation_energy_eV_per_atom": -0.737, "structure_is_from": "the Materials Project"}], "energy_above_that_mixture_meV_per_atom": 6}, "structure": {"cell": {"a": 3.233, "b": 4.486, "c": 9.017}, "sites": [["Zr", "1a", 0, 0, 0], ["Zr", "2r", 0, 0.5, 0.2635], ["Ru", "1f", 0.5, 0.5, 0], ["Ru", "1h", 0.5, 0.5, 0.5], ["Ru", "2s", 0.5, 0, 0.2564], ["Al", "1c", 0, 0, 0.5]], "relaxed_in": "r²SCAN", "before_relaxation": {"source": "a calculated one from the Alexandria database", "space_group": "Pmmm", "cell": {"a": 3.249, "b": 4.517, "c": 9.07}, "sites": [["Zr", "1a", 0, 0, 0], ["Zr", "2r", 0, 0.5, 0.2626], ["Ru", "1f", 0.5, 0.5, 0], ["Ru", "1h", 0.5, 0.5, 0.5], ["Ru", "2s", 0.5, 0, 0.257], ["Al", "1c", 0, 0, 0.5]]}}, "notes_on_the_results": {"notes": ["The crystal lies 16 meV per atom above another structure of this formula, one built by analogy with a form of Zr₃Ru₄In, in space group R-3m. That structure has a formation energy of −0.751 eV per atom and 16.3 Å³ per atom, and is listed with 8 atoms in its primitive cell. On its own mesh of k-points, that structure's gap is zero in r²SCAN.", "The relaxed crystal is itself among the listed phases, one from Alexandria.", "No lower state came from starting with parallel spins."]}, "run_times": {"relaxation_and_ground_state": ["The learned potential PET-MAD, first guess at the structure, which DFT may not use (8 atoms): 9 s on 4 vCPUs (Intel Xeon).", "r²SCAN single point, 5 runs (8 atoms): from 7 s (64 k-points, spin-polarised) to 19 s (240 k-points, spin-polarised, light settings) on 4 vCPUs, summing to 58 s.", "r²SCAN relaxation, 2 runs (8 atoms): 13 s (288 k-points, 5 steps) and 25 s (640 k-points, 4 steps) on 4 vCPUs (Intel Xeon 6975P-C).", "r²SCAN single point with band energies (8 atoms, 324 k-points, bands at 296 k-points): 39 s on 4 vCPUs (Intel Xeon Platinum 8488C).", "Together these used 9.6 vCPU-minutes."]}}